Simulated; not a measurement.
{"formula": "C14H20N2O4", "space_group": "C2/c", "property": "spin–orbit splittings at the band edges", "method": {"name": "r²SCAN with spin–orbit coupling", "program": "dft", "known_error": "In our tests on 11 semiconductors with no atom heavier than tellurium, r²SCAN's split-off energies were typically 5% under the measured ones (in Carrier and Wei, arXiv:cond-mat/0403409), while its gaps are usually too narrow, and its spin splittings have had only one test against measurement (Sakano et al., arXiv:1205.3005)."}, "notes": ["The bands, and so the gap, were made self-consistent with spin–orbit coupling, with no atom moved.", "The crystal has an inversion, which with time reversal keeps every level twofold, so no band's spins are split.", "Coordinates of k are in the reciprocal axes of the conventional cell.", "The remaining notes are on the crystal's structure and ground state.", "In a crystal of molecules, the gap in r²SCAN+rVV10 was typically 35 to 45% narrower than by G₀W₀ in our tests."], "caution": "The crystal's structure or ground state is in some doubt; see the notes after the results.", "structure": {"cell": {"a": 12.816, "b": 8.856, "c": 11.617, "beta": 99.97}, "sites": [["C", "8f", 0.0582, 0.2144, 0.2815], ["C", "8f", 0.1119, 0.2304, 0.9419], ["C", "8f", 0.1195, 0.0417, 0.7879], ["C", "8f", 0.1232, 0.3901, 0.985], ["C", "8f", 0.1327, 0.191, 0.8269], ["C", "8f", 0.1597, 0.302, 0.7436], ["C", "8f", 0.1777, 0.2474, 0.6248], ["H", "8f", 0.063, 0.0523, 0.4211], ["H", "8f", 0.0702, 0.3089, 0.3426], ["H", "8f", 0.0629, 0.4603, 0.9322], ["H", "8f", 0.1104, 0.2288, 0.2176], ["H", "8f", 0.1147, 0.3949, 0.0766], ["H", "8f", 0.103, 0.2079, 0.5735], ["H", "8f", 0.1359, 0.0135, 0.7021], ["H", "8f", 0.1991, 0.4375, 0.9732], ["H", "8f", 0.2067, 0.3418, 0.5796], ["H", "8f", 0.2339, 0.1539, 0.6312], ["O", "8f", 0.0835, 0.132, 0.0071], ["O", "8f", 0.166, 0.4387, 0.7642], ["N", "8f", 0.086, 0.0741, 0.343]], "relaxed_in": "r²SCAN+rVV10", "starting_structure": "a measured one from the Crystallography Open Database"}, "values": {"r²SCAN_gap_without_the_coupling_eV": 3.32, "r²SCAN_gap_with_the_coupling_eV": 3.32, "valence_top_at": "zone-boundary point k = (0.5, 0.5, 0)", "conduction_bottom_at": "zone-boundary point k = (1, 0, 0)", "valence_spin_splitting_meV": 0, "valence_spin_splitting_coefficient_α_eV_Å": 0, "conduction_spin_splitting_meV": 0, "conduction_spin_splitting_coefficient_α_eV_Å": 0}, "ground_state": {"method": "r²SCAN+rVV10", "program": "dft", "energy_above_hull_meV_per_atom": 166, "magnetic_order": "none"}, "notes_on_the_results": {"notes": ["Without the coupling, neither edge is a threefold level that lies clear of the other bands, so no split-off energy is given.", "The remaining notes are on the crystal's structure and ground state.", "Its volume ends 9% smaller and its cell's a ends 7% shorter than in the measured structure from which it began. The calculation leaves out thermal and zero-point expansion."]}, "run_times": {"this_property": ["r²SCAN single point, 2 runs (80 atoms): 13 s (18 k-points) and 24 s (72 k-points) on 16 vCPUs (Intel Xeon).", "r²SCAN single point with band energies, 3 runs (80 atoms, 18 k-points): from 12 s (bands at 17 k-points) to 13 s (bands at 47 k-points) on 16 vCPUs (AMD EPYC), summing to 38 s.", "r²SCAN+SOC single point with band energies (80 atoms, 18 k-points, with a search for the band edges over many further k-points): 41 s on 16 vCPUs (Intel Xeon).", "Together these used 31 vCPU-minutes."]}}